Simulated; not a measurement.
{"formula": "KPbAs", "space_group": "P6_3mc", "property": "relaxed structure and formation energy", "method": {"name": "r²SCAN+rVV10", "program": "our DFT code"}, "notes": ["A learned potential took the relaxation's first steps, and DFT finished it. No distortion of lower symmetry was looked for, except any that an order of spins or orbitals brings, so the crystal may be unstable against one.", "The values with spin–orbit coupling rest on a further run, with no atom moved. All the others leave it out. In our tests on six compounds, our DFT code and VASP differed by 0.01 eV per atom on average in the coupling's effect on the formation energy.", "The hull is built from a list of measured and predicted phases of these elements, in the same method. Most of those were relaxed by a learned potential and then loosely by DFT, which in a few left the potential's cell as it was.", "Without spin–orbit coupling, which lowers free atoms of Tl, Pb, Bi and Po, the cohesive energy is too high.", "The formation energy is relative to bcc K, fcc Pb and grey As.", "Its two gaps alone don't show whether spin–orbit coupling has inverted the bands.", "Without spin–orbit coupling, the gap in r²SCAN+rVV10 of a compound of Pb, Bi or Po can be far wider than the real one, as it is in PbTe and Bi₂Te₃.", "With spin–orbit coupling a gap in r²SCAN+rVV10 is usually too narrow, unless the bands are inverted, so it needn't be nearer the real one than the gap without."], "caution": "Some of these results are doubtful; see the notes after them.", "values": {"formation_energy_eV_per_atom": -0.46, "energy_above_hull_meV_per_atom": 0, "cohesive_energy_eV_per_atom": 2.82, "band_gap_eV": 0.56, "gap_is_direct": false, "least_direct_gap_eV": 0.76, "density_g_per_cm3": 5.47, "volume_Å3_per_atom": 32.48, "magnetic_order": "none", "formation_energy_with_spin_orbit_eV_per_atom": -0.445, "band_gap_with_spin_orbit_eV": 0.35, "least_direct_gap_with_spin_orbit_eV": 0.44, "dimensions_of_bonding": 3, "is_polar": true, "nearest_neighbours_Å": {"Pb–As": 2.82, "K–As": 3.23}, "neighbours": {"K": "3 As at 3.23 Å [KAs₃, with angles of 83°; 1 more As at 4.08 Å]", "Pb": "3 As at 2.82 Å [PbAs₃ trigonal pyramid]", "As": "3 Pb at 2.82 Å and 3 K at 3.23 Å [AsPb₃K₃ octahedron, angles 83 to 99°]"}, "shortest_distances_of_other_pairs_Å": {"K–Pb": 3.67}, "lowest_mixture_of_other_formulas": [{"formula": "K5Pb3As3", "space_group": "Pnma", "share_of_atoms": 0.407, "formation_energy_eV_per_atom": -0.487, "structure_is_from": "the Materials Project"}, {"formula": "K2As3", "space_group": "Fmmm", "share_of_atoms": 0.37, "formation_energy_eV_per_atom": -0.531, "structure_is_by_analogy": true}, {"formula": "Pb", "share_of_atoms": 0.222}], "energy_above_that_mixture_meV_per_atom": -65}, "structure": {"cell": {"a": 4.272, "c": 12.326}, "sites": [["K", "2b", "1/3", "2/3", 0], ["Pb", "2a", 0, 0, 0.2204], ["As", "2b", "1/3", "2/3", 0.3306]], "relaxed_in": "r²SCAN+rVV10", "before_relaxation": {"source": "a calculated one from the Alexandria database", "space_group": "P6_3mc", "cell": {"a": 4.341, "c": 12.609}, "sites": [["K", "2b", "1/3", "2/3", 0], ["Pb", "2a", 0, 0, 0.2245], ["As", "2b", "1/3", "2/3", 0.3332]]}}, "notes_on_the_results": {"notes": ["With a gap as narrow as this crystal's, r²SCAN+rVV10 can put the wrong valley lowest, as it does in Ge.", "Through its 3 As, Pb shares corners with 6 Pb (Pb–As–Pb 99°). That count leaves out K.", "The strongest bonds, judged by their lengths, form a three-dimensional network only if contacts that aren't among the listed neighbours are counted too, of which the shortest is K–Pb at 3.67 Å.", "Learned potentials relaxed some other structures of this formula and put them higher, and DFT didn't calculate them. The nearest is in space group Imm2, and is estimated to lie about 90 meV per atom higher.", "The relaxed crystal is itself among the listed phases, one built by analogy with a form of KSnAs.", "No moments survive from a start with parallel spins.", "The band gap is indirect, from a point near k = (0.06, 0.04, 0) to Γ. At their nearest, the two edges' k-points lie 0.15 Å⁻¹ apart. The least direct gap lies at a point near k = (0.04, 0, 0). Here k is in the reciprocal axes of the conventional cell."], "on_the_method": {"known_error": "On compounds with a large volume per atom in our tests, it missed measured formation enthalpies by 0.06 eV per atom and volumes by 1.7% on average. Its competing phases and elements may have used any of our builds. Put on one zero, their energies agreed within 0.13 meV per atom in nine of ten, but about one magnetic run in fifty ended in another state."}}, "run_times": {"relaxation_and_ground_state": ["The learned potential PET-MAD, first guess at the structure, which DFT may not use (6 atoms): 13 s on 4 vCPUs (Intel Xeon).", "Our DFT code, r²SCAN+rVV10 single point, 3 runs (6 atoms): from 8 s (72 k-points) to 19 s (54 k-points, spin-polarised) on 4 vCPUs (Intel Xeon), summing to 37 s.", "Our DFT code, r²SCAN+rVV10 relaxation (6 atoms, 147 k-points, 5 steps): 23 s on 4 vCPUs (Intel Xeon).", "Our DFT code, r²SCAN+rVV10 single point with band energies, 4 runs (6 atoms, 192 k-points): from 10 s (bands at 24 k-points) to 31 s (bands at 88 k-points) on 4 vCPUs (Intel Xeon), summing to 68 s.", "Our DFT code, r²SCAN+rVV10+SOC single point with band energies (6 atoms, 72 k-points, bands at 11 k-points): 22 s on 4 vCPUs (Intel Xeon).", "Our DFT code, r²SCAN+rVV10+SOC single point with band energies (6 atoms, 72 k-points, with a search for the band edges over many further k-points): 8 s on 16 vCPUs (AMD EPYC).", "Together these used 13 vCPU-minutes."]}}